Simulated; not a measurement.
{"formula": "Sr6SeS5", "space_group": "C2/m", "property": "point defect", "of": {"defect": "S on Se's site"}, "method": {"name": "HSE06 supercell at one k-point, with the atoms held where r²SCAN+rVV10 left them after a search in PBEsol, and corrected for its size", "program": "VASP 6.6.1, with our DFT code for the band gap and the permittivities, and pydefect 0.10.1 for the correction"}, "notes": ["Charges from +2 to −2 were calculated, in a supercell of 48 atoms whose images lie 11.3 Å apart. There, at one mean-value k-point, away from Γ, VASP relaxed 16 defect structures with PBEsol, and then, with r²SCAN+rVV10, the best at each charge that the defect held. A relaxation stops, often at its first step in the second functional, once it is predicted to gain under 4 meV more in the first or 8 meV in the second, and that gain is counted. One that runs out of steps may have up to 50 meV left. The size correction (after Kumagai and Oba) uses a static permittivity of 10.3.", "VASP then ran HSE06 on one of the defect's structures and on the perfect cell, with the atoms held. Those are the states that were stable in r²SCAN or might become so, and the hybrid hasn't tested any other charge. The valence-band top is the perfect cell's highest level, moved by r²SCAN's step from its k-point to the true top, and the gap of 3.4 eV is HSE06's by our DFT code.", "An electron that might trap itself beside it wasn't sought. Only the nearest neighbours are listed, so longer bonds may be left out.", "The remaining notes are on the crystal's structure and ground state.", "The gap in r²SCAN+rVV10 is typically 20 to 30% too narrow, by our tests."], "caution": "Some of these results are doubtful; see the notes after them.", "values": {"host_band_gap_eV": 3.35, "stable_charges": [0], "transition_levels": []}, "structure": {"cell": {"a": 7.416, "b": 12.844, "c": 7.414, "beta": 109.48}, "sites": [["Sr", "4i", 0.2543, 0, 0.7466], ["Sr", "8j", 0.2464, 0.3306, 0.7477], ["Se", "2a", 0, 0, 0], ["S", "2d", 0, 0.5, 0.5], ["S", "4g", 0, 0.3333, 0], ["S", "4h", 0, 0.1659, 0.5]], "relaxed_in": "r²SCAN+rVV10", "starting_structure": "a calculated one from the Alexandria database"}, "ground_state": {"method": "r²SCAN+rVV10", "program": "our DFT code", "energy_above_hull_meV_per_atom": 4, "magnetic_order": "none"}, "notes_on_the_results": {"notes": ["The defect is neutral at every Fermi level, with no level found in the gap. No positive state was found to be stable in the gap. No negative state was found to be stable in the gap.", "Counting from the valence-band top, the study from r²SCAN+rVV10's energies, in the same gap, has no level in the gap.", "At a charge of 0, it has 6 Sr at 3.02 Å, where Se had 6 Sr at 3.07 Å.", "HSE06 often makes so wide a gap too narrow, by a few tenths of an eV or, in the widest, by over 2 eV, so levels may lie further from one edge or both than is given, and one just inside the true gap may be missed."], "on_the_method": {"known_error": "This sort of defect wasn't checked systematically, but donors' levels deeper than 0.1 eV were 0.3 eV from measured ones on average, and anion vacancies' 0.5 eV."}}, "run_times": {"this_property": ["Our DFT code, r²SCAN single point, 2 runs (12 atoms): 9 s (3×3×3 k-mesh) and 21 s (5×5×5 k-mesh) on 4 vCPUs (AMD EPYC).", "Our DFT code, r²SCAN single point with band energies (12 atoms, 3×3×3 k-mesh, bands at 77 k-points): 9 s on 16 vCPUs (AMD EPYC).", "Our DFT code, r²SCAN single point with band energies, 2 runs (12 atoms, 3×3×3 k-mesh): 11 s (bands at 17 k-points) and 13 s (bands at 18 k-points) on 4 vCPUs (AMD EPYC).", "Our DFT code, HSE06 single point with band energies, 2 runs (12 atoms, 3×3×3 k-mesh): 45 s (bands at 3 k-points) and 54 s (bands at 1 k-point) on 16 vCPUs (AMD EPYC).", "Our DFT code, r²SCAN single point with band energies (12 atoms, 4×4×4 k-mesh, bands at 4 k-points): 11 s on 4 vCPUs (AMD EPYC).", "Our DFT code, r²SCAN DFPT Γ-point phonons, permittivity and Born charges with their ground state (12 atoms, 3×3×3 k-mesh, further k-points of its own for the field's response): 36 s on 16 vCPUs (AMD EPYC).", "pydefect, finite-size charge corrections, 15 runs: 1 to 2 s each on 4 vCPUs, summing to 29 s.", "Its runs, timed or not, include those on the perfect crystal, and the semilocal search for the defect's structures."]}}